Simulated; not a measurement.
{"formula": "NbP", "space_group": "P-6m2", "property": "electric field gradients and quadrupole couplings", "method": {"name": "r²SCAN", "program": "dft", "known_error": "In our tests on 74 crystals, 83 quadrupole couplings of various elements lay typically 10% from the measured ones, and within 25% four times in five, though small ones can be far off."}, "notes": ["The gradients are for atoms at rest. Vzz is the tensor's principal value of largest size. A coupling is the size of eQVzz/h, for the isotope's tabulated quadrupole moment Q (Stone, IAEA, INDC(NDS)-0833, 2021)."], "caution": "Some of these results are doubtful; see the notes after them.", "values": {"sites": {"Nb": {"Vzz_1e21_V_per_m2": -2.01, "asymmetry": 0.0, "Vzz_axis": "along c", "isotope": "93Nb", "quadrupole_coupling_size_MHz": 15.5, "highest_NQR_line_MHz": 2.59}, "P": {"Vzz_1e21_V_per_m2": -0.67, "asymmetry": 0.0}}}, "structure": {"cell": {"a": 3.334, "c": 3.327}, "sites": [["Nb", "1a", 0, 0, 0], ["P", "1d", "1/3", "2/3", 0.5]], "relaxed_in": "r²SCAN", "starting_structure": "a calculated one from the Open Quantum Materials Database"}, "ground_state": {"method": "r²SCAN", "program": "dft", "energy_above_hull_meV_per_atom": 11, "magnetic_order": "none"}, "notes_on_the_results": {"notes": ["By Löwdin's projections, Nb's d orbitals hold 4.35 electrons, and dxy + dx²−y² − (dxz + dyz)/2 − dz² is +0.06, with z along the axis of Vzz. These counts move charge from anions to cations, so they compare only between sites with like neighbours, and to about 0.03 electron. A positive imbalance makes Vzz more positive, but uneven p orbitals, which aren't counted, often outweigh it.", "At P, a coarser mesh of k-points may change the gradient by up to a quarter, or by 0.04 × 10²¹ V/m² where it is small.", "The remaining notes are on the crystal's structure and ground state.", "The crystal lies 11 meV per atom above another structure of this formula, one from the Materials Project in space group I4_1md."]}, "run_times": {"this_property": ["r²SCAN single point with electric field gradients, 2 runs (2 atoms): 11 s (14,400 k-points) and 25 s (37,026 k-points) on 4 vCPUs (AMD EPYC).", "r²SCAN single point (2 atoms, 20×20×20 k-mesh): 11 s on 4 vCPUs (AMD EPYC).", "Together these used 3.1 vCPU-minutes."]}}